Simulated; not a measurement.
{"material": "amorphous Dy₀.₆Al₀.₄O₁.₅ on InP", "family": "amorphous insulators on silicon, germanium and other cubic channels", "design": {"channel": "InP", "host": "Dy", "guest": "Al", "share": 0.4, "nitrogen": 0}, "what": "one periodic stack of amorphous Dy₀.₆Al₀.₄O₁.₅ and InP(001), with two interfaces", "formula": "Al24Dy36In48O102P40", "method": "A stack is periodic, with two abrupt interfaces on InP(001), and has no native oxide, interlayer, hydrogen or fixed charge. Both of the channel's faces end in In. The insulator has just enough extra anions to take the electrons of the faces' cut bonds. The insulator was melted and quenched between the faces by the learned potential PET-MAD, with every mass set to 25 u, under restraints that keep the channel whole, its back bonds free of anions, the anions apart and the film unpolarised. Then r²SCAN relaxed it for up to about eight steps at one k-point, with the channel's inner planes held, and lined up the two sides by the potentials at their atoms. The insulator's edges are medians over 6 cells of the glass alone, which PET-MAD quenched and r²SCAN relaxed. They are from PBE0 with 1/ε∞ of exact exchange, in one snapshot of PET-MAD's zero-point and 300 K vibrations. The channel's edges are HSE06's at r²SCAN's lattice, with the valence edge raised as spin–orbit coupling raises r²SCAN's. The code is our DFT code, but for the channel's lattice and spin–orbit shift and the glass's ε∞, which are VASP's.", "check_against_measurements": {"summary": "This method failed its check, against internal photoemission from one group on 12 channels and photoemission from seven groups on silicon. Between channels, a change in the insulator's conduction edge over the channel's valence edge was 0.68 eV off (root mean square), where 0.5 was allowed and predicting no change gives 0.70. A change of insulator was 0.69 eV off for electrons, against 0.64, and 0.87 for holes, against 0.92. Without silica, both were about twice as far off as predicting no change. Against internal photoemission, the conduction edges of insulators other than silica lay 0.5 eV too low on silicon, on average, and 0.5 eV too high on germanium. Barriers for holes were 0.7 eV too high on average, and Al₂O₃'s and HfO₂'s on silicon 0.9 to 2.3 eV too high. Nine of the alloy channels weren't compared, SiGe among them. The channel's gap, which the barrier for electrons subtracts, is unchecked, as are the density, the permittivity and the bonds.", "properties": {}}, "known_limit": "Where our DFT code holds a lanthanide's 4f shell in the core, it uses pslibrary's PAW files with an added f projector. That projector was set by agreement with VASP, so a repeat in VASP isn't wholly independent.", "caveats": ["The potential feels no long-range field, and it sets where the ions near the interface end up, and so the interface's dipole. Melting eight pairs again in r²SCAN moved their mean barriers by up to 0.7 eV, and the standard errors leave that out.", "A stack has a gap if r²SCAN gives it over 0.3 eV at its one k-point. The others are averaged in, and the mean is unsound if they are the majority.", "The learned potential treated Dy as Y. DFT has Dy with its 4f shell in the core, so the edges leave out any 4f levels.", "By our own rule, a cell is partly crystallised if its cations' strongest Bragg peak is over half a perfect crystal's. Glassy ones have 0.15 to 0.4 of it, and some lie between.", "The hybrid's gaps of these glasses can miss those of real films by about 2 eV either way. Silica's is 9.9 eV against a measured 8.9 (Afanas'ev and Stesmans, 2000)."], "this_stack": {"electron_barrier_ev": 2.614, "hole_barrier_ev": 2.313, "r2scan_gap_at_one_k_point_ev": 1.65}, "mean_of_all_stacks": {"electron_barrier_ev": 2.722, "hole_barrier_ev": 2.208, "percent_with_a_gap": 100.0}, "partly_crystallised": false, "strongest_bragg_peak_of_the_cations": 0.159, "mean_atom_of_the_channel_faces": {"bonds_to_insulator_anions": 2.312, "bonds_to_insulator_cations": 0.25, "bonds_along_the_face": 0.0, "share_with_under_four_bonds": 0.0}, "largest_force_left_ev_angstrom": 0.053, "quench_ps": 13.8, "structure_from_learned_potential": {"lattice_angstrom": [[11.81, 0.0, 0.0], [0.0, 11.81, 0.0], [0.0, 0.0, 33.289]], "sites_fractional": [["In", 0.9929, 0.9765, 0.4424], ["In", 0.2729, 0.246, 0.4456], ["In", 0.0102, 0.5144, 0.4565], ["In", 0.2865, 0.7468, 0.4381], ["In", 0.4849, 0.0081, 0.4385], ["In", 0.7396, 0.2299, 0.436], ["In", 0.5122, 0.4752, 0.4625], ["In", 0.7499, 0.7374, 0.4484], ["P", 0.1228, 0.3738, 0.4064], ["P", 0.372, 0.131, 0.3917], ["P", 0.1373, 0.8677, 0.3996], ["P", 0.3927, 0.5971, 0.4036], ["P", 0.624, 0.3779, 0.4024], ["P", 0.8823, 0.114, 0.3979], ["P", 0.6264, 0.872, 0.4026], ["P", 0.884, 0.6228, 0.4032], ["In", 0.0043, 0.2541, 0.3565], ["In", 0.2462, 0.9975, 0.3527], ["In", 0.0011, 0.7481, 0.3557], ["In", 0.2463, 0.4958, 0.3577], ["In", 0.5059, 0.2573, 0.3534], ["In", 0.7465, 0.9937, 0.355], ["In", 0.5016, 0.7452, 0.3574], ["In", 0.7538, 0.5028, 0.3572], ["P", 0.125, 0.125, 0.3104], ["P", 0.375, 0.375, 0.3104], ["P", 0.125, 0.625, 0.3104], ["P", 0.375, 0.875, 0.3104], ["P", 0.625, 0.125, 0.3104], ["P", 0.875, 0.375, 0.3104], ["P", 0.625, 0.625, 0.3104], ["P", 0.875, 0.875, 0.3104], ["In", 0.0, 0.0, 0.2661], ["In", 0.25, 0.25, 0.2661], ["In", 0.0, 0.5, 0.2661], ["In", 0.25, 0.75, 0.2661], ["In", 0.5, 0.0, 0.2661], ["In", 0.75, 0.25, 0.2661], ["In", 0.5, 0.5, 0.2661], ["In", 0.75, 0.75, 0.2661], ["P", 0.125, 0.375, 0.2217], ["P", 0.375, 0.125, 0.2217], ["P", 0.125, 0.875, 0.2217], ["P", 0.375, 0.625, 0.2217], ["P", 0.625, 0.375, 0.2217], ["P", 0.875, 0.125, 0.2217], ["P", 0.625, 0.875, 0.2217], ["P", 0.875, 0.625, 0.2217], ["In", 0.0, 0.25, 0.1774], ["In", 0.25, 0.0, 0.1774], ["In", 0.0, 0.75, 0.1774], ["In", 0.25, 0.5, 0.1774], ["In", 0.5, 0.25, 0.1774], ["In", 0.75, 0.0, 0.1774], ["In", 0.5, 0.75, 0.1774], ["In", 0.75, 0.5, 0.1774], ["P", 0.125, 0.125, 0.133], ["P", 0.375, 0.375, 0.133], ["P", 0.125, 0.625, 0.133], ["P", 0.375, 0.875, 0.133], ["P", 0.625, 0.125, 0.133], ["P", 0.875, 0.375, 0.133], ["P", 0.625, 0.625, 0.133], ["P", 0.875, 0.875, 0.133], ["In", 0.0071, 0.9925, 0.0917], ["In", 0.249, 0.2544, 0.0854], ["In", 0.0117, 0.4926, 0.0878], ["In", 0.252, 0.7496, 0.0878], ["In", 0.4998, 0.004, 0.0857], ["In", 0.7557, 0.2423, 0.0905], ["In", 0.4901, 0.5116, 0.0884], ["In", 0.7479, 0.7498, 0.0873], ["P", 0.1344, 0.3827, 0.0353], ["P", 0.3686, 0.1264, 0.0384], ["P", 0.1249, 0.8759, 0.0443], ["P", 0.3662, 0.6294, 0.0397], ["P", 0.624, 0.3754, 0.0532], ["P", 0.8925, 0.1206, 0.0487], ["P", 0.6321, 0.8805, 0.0388], ["P", 0.8852, 0.6223, 0.0458], ["In", 0.0125, 0.2362, 0.9984], ["In", 0.2196, 0.0101, 0.9939], ["In", 0.0169, 0.7359, 0.0006], ["In", 0.2506, 0.5104, 0.9798], ["In", 0.4885, 0.2765, 0.0046], ["In", 0.7996, 0.9826, 0.002], ["In", 0.4693, 0.7839, 0.0001], ["In", 0.7829, 0.4603, 0.0134], ["Al", 0.8339, 0.8776, 0.519], ["O", 0.2676, 0.1563, 0.8016], ["Dy", 0.414, 0.5959, 0.6583], ["Dy", 0.4979, 0.0219, 0.6768], ["O", 0.2643, 0.5044, 0.9138], ["Al", 0.7483, 0.2477, 0.9512], ["Dy", 0.2631, 0.3896, 0.5339], ["O", 0.7533, 0.5446, 0.6916], ["Dy", 0.2568, 0.9363, 0.5048], ["Al", 0.6134, 0.8216, 0.6364], ["O", 0.9716, 0.4572, 0.9173], ["Al", 0.6711, 0.2202, 0.6831], ["Al", 0.5531, 0.0346, 0.7674], ["O", 0.202, 0.7531, 0.4935], ["Al", 0.3385, 0.7172, 0.84], ["O", 0.1164, 0.9001, 0.9301], ["O", 0.8063, 0.2464, 0.8303], ["O", 0.1057, 0.992, 0.8248], ["O", 0.6547, 0.9215, 0.7614], ["O", 0.0451, 0.498, 0.6442], ["Dy", 0.1497, 0.4366, 0.6974], ["O", 0.0578, 0.2201, 0.8504], ["O", 0.0652, 0.5417, 0.7471], ["O", 0.936, 0.9407, 0.6903], ["Dy", 0.2576, 0.199, 0.6183], ["O", 0.0527, 0.1173, 0.6436], ["Al", 0.6431, 0.4473, 0.6976], ["O", 0.5687, 0.0124, 0.532], ["Dy", 0.9329, 0.3504, 0.8604], ["Al", 0.7711, 0.1129, 0.8114], ["O", 0.6481, 0.2007, 0.5541], ["O", 0.0894, 0.644, 0.5651], ["O", 0.131, 0.8869, 0.6211], ["O", 0.6332, 0.1518, 0.791], ["Dy", 0.6707, 0.0345, 0.5915], ["O", 0.5112, 0.6942, 0.9461], ["O", 0.3531, 0.0855, 0.4821], ["O", 0.4086, 0.8602, 0.4666], ["O", 0.1736, 0.3434, 0.5907], ["O", 0.6487, 0.321, 0.7258], ["Dy", 0.4754, 0.531, 0.7801], ["Al", 0.5536, 0.7865, 0.907], ["Dy", 0.7408, 0.9934, 0.9016], ["Al", 0.1915, 0.6367, 0.5256], ["O", 0.4179, 0.0331, 0.7407], ["O", 0.3647, 0.8674, 0.5484], ["Dy", 0.8458, 0.2716, 0.5565], ["O", 0.2921, 0.0048, 0.8843], ["Dy", 0.0699, 0.1455, 0.7882], ["Dy", 0.6257, 0.3061, 0.8632], ["O", 0.8876, 0.0597, 0.7795], ["Al", 0.8242, 0.4744, 0.9208], ["Dy", 0.0915, 0.5909, 0.897], ["Dy", 0.0117, 0.0086, 0.5862], ["O", 0.2389, 0.5894, 0.685], ["Al", 0.3646, 0.2582, 0.8177], ["O", 0.9252, 0.3155, 0.6292], ["O", 0.6169, 0.1062, 0.7167], ["O", 0.263, 0.2933, 0.6759], ["O", 0.3431, 0.8875, 0.9751], ["Dy", 0.5479, 0.4975, 0.948], ["O", 0.3921, 0.2561, 0.5727], ["O", 0.5687, 0.9302, 0.919], ["O", 0.5347, 0.4628, 0.5294], ["O", 0.3132, 0.7259, 0.6268], ["O", 0.1405, 0.2998, 0.7522], ["O", 0.7804, 0.3323, 0.9076], ["Dy", 0.6664, 0.707, 0.7161], ["Al", 0.9114, 0.1741, 0.646], ["Al", 0.9754, 0.8608, 0.9219], ["O", 0.3118, 0.0441, 0.6563], ["Dy", 0.2948, 0.1895, 0.7305], ["Dy", 0.7005, 0.5811, 0.532], ["O", 0.0252, 0.503, 0.8334], ["O", 0.0963, 0.78, 0.697], ["O", 0.6053, 0.1302, 0.4664], ["O", 0.7335, 0.526, 0.9582], ["O", 0.9627, 0.4323, 0.5661], ["Al", 0.4582, 0.5619, 0.5607], ["O", 0.6579, 0.8915, 0.6813], ["O", 0.2183, 0.7173, 0.8716], ["O", 0.6684, 0.3626, 0.6539], ["O", 0.1804, 0.2556, 0.4996], ["Dy", 0.9294, 0.6321, 0.7803], ["O", 0.6097, 0.2982, 0.96], ["O", 0.291, 0.5341, 0.7646], ["Al", 0.364, 0.4717, 0.8744], ["O", 0.1423, 0.515, 0.4989], ["O", 0.7207, 0.7793, 0.5123], ["Dy", 0.3183, 0.8976, 0.6077], ["O", 0.2997, 0.3792, 0.8383], ["O", 0.9422, 0.7305, 0.8971], ["Dy", 0.9422, 0.8989, 0.8198], ["Al", 0.6937, 0.1096, 0.5102], ["Dy", 0.7814, 0.9998, 0.7193], ["O", 0.4597, 0.4901, 0.6076], ["O", 0.937, 0.967, 0.8873], ["O", 0.7254, 0.8408, 0.603], ["O", 0.0906, 0.027, 0.491], ["O", 0.7888, 0.0139, 0.5313], ["O", 0.488, 0.9747, 0.8136], ["Dy", 0.8249, 0.4869, 0.6317], ["O", 0.1263, 0.6436, 0.9633], ["Dy", 0.4768, 0.0471, 0.8747], ["O", 0.6866, 0.7684, 0.8838], ["Al", 0.8553, 0.7685, 0.5987], ["Al", 0.811, 0.6894, 0.8722], ["O", 1.0, 0.1734, 0.5522], ["Dy", 0.2913, 0.9691, 0.7939], ["O", 0.3934, 0.339, 0.4811], ["Dy", 0.2826, 0.8401, 0.915], ["O", 0.5901, 0.6813, 0.7759], ["Al", 0.9628, 0.5733, 0.5497], ["O", 0.3192, 0.573, 0.5426], ["O", 0.6357, 0.6039, 0.4701], ["O", 0.8421, 0.1056, 0.6056], ["Dy", 0.6321, 0.8242, 0.8156], ["Dy", 0.4655, 0.1816, 0.5186], ["O", 0.0436, 0.7615, 0.7865], ["Al", 0.9443, 0.7917, 0.6922], ["O", 0.1145, 0.1282, 0.9623], ["O", 0.4095, 0.4233, 0.9828], ["O", 0.1969, 0.0621, 0.5614], ["O", 0.9017, 0.8607, 0.969], ["O", 0.8141, 0.168, 0.6858], ["O", 0.397, 0.5826, 0.8396], ["O", 0.9234, 0.8517, 0.5616], ["O", 0.568, 0.6978, 0.6581], ["O", 0.4592, 0.2176, 0.8537], ["O", 0.5237, 0.5256, 0.7119], ["O", 0.8496, 0.7431, 0.7293], ["Dy", 0.1138, 0.0665, 0.8879], ["O", 0.5898, 0.1571, 0.6403], ["O", 0.5135, 0.9227, 0.6195], ["Dy", 0.1194, 0.9744, 0.6816], ["O", 0.7924, 0.5443, 0.8757], ["O", 0.7921, 0.2253, 0.495], ["O", 0.7299, 0.4249, 0.5781], ["O", 0.8852, 0.8635, 0.4696], ["O", 0.7551, 0.9772, 0.8354], ["O", 0.4427, 0.795, 0.8701], ["O", 0.6437, 0.1338, 0.8861], ["O", 0.926, 0.7342, 0.6436], ["O", 0.5907, 0.3964, 0.8045], ["O", 0.8964, 0.5667, 0.5024], ["Al", 0.0438, 0.3905, 0.607], ["Al", 0.1164, 0.1428, 0.5233], ["Dy", 0.165, 0.4372, 0.7961], ["O", 0.8236, 0.7414, 0.8222], ["Dy", 0.527, 0.8303, 0.5218], ["Dy", 0.5704, 0.3372, 0.596], ["O", 0.8441, 0.6281, 0.5797], ["O", 0.3064, 0.7809, 0.793], ["O", 0.5497, 0.6771, 0.5579], ["O", 0.5013, 0.4365, 0.8918], ["Al", 0.582, 0.2835, 0.7707], ["O", 0.4298, 0.2795, 0.7682], ["Dy", 0.1309, 0.6877, 0.6355], ["O", 0.1735, 0.0423, 0.7409], ["O", 0.78, 0.1009, 0.9554], ["O", 0.8524, 0.3155, 0.9843], ["Dy", 0.1893, 0.6877, 0.7473]]}, "structure_after_r2scan": {"lattice_angstrom": [[11.81, 0.0, 0.0], [0.0, 11.81, 0.0], [0.0, 0.0, 33.289]], "sites_fractional": [["In", 0.9843, 0.977, 0.4432], ["In", 0.265, 0.2459, 0.4455], ["In", 0.9995, 0.5191, 0.4566], ["In", 0.2795, 0.7496, 0.4385], ["In", 0.4776, 0.0107, 0.4389], ["In", 0.7324, 0.2314, 0.4359], ["In", 0.5036, 0.4765, 0.4623], ["In", 0.7434, 0.736, 0.4494], ["P", 0.1162, 0.3749, 0.4069], ["P", 0.3683, 0.1332, 0.3913], ["P", 0.1324, 0.8715, 0.4], ["P", 0.3872, 0.5993, 0.4042], ["P", 0.6194, 0.3806, 0.4021], ["P", 0.877, 0.1157, 0.3981], ["P", 0.6218, 0.8731, 0.4036], ["P", 0.8796, 0.6264, 0.4027], ["In", 0.0026, 0.2527, 0.3567], ["In", 0.2455, 0.9973, 0.3528], ["In", 0.0006, 0.7487, 0.3557], ["In", 0.2435, 0.4939, 0.3583], ["In", 0.5054, 0.2566, 0.3536], ["In", 0.7441, 0.992, 0.3556], ["In", 0.5001, 0.7448, 0.3581], ["In", 0.7527, 0.5021, 0.3572], ["P", 0.125, 0.125, 0.3104], ["P", 0.375, 0.375, 0.3104], ["P", 0.125, 0.625, 0.3104], ["P", 0.375, 0.875, 0.3104], ["P", 0.625, 0.125, 0.3104], ["P", 0.875, 0.375, 0.3104], ["P", 0.625, 0.625, 0.3104], ["P", 0.875, 0.875, 0.3104], ["In", 0.0, 0.0, 0.2661], ["In", 0.25, 0.25, 0.2661], ["In", 0.0, 0.5, 0.2661], ["In", 0.25, 0.75, 0.2661], ["In", 0.5, 0.0, 0.2661], ["In", 0.75, 0.25, 0.2661], ["In", 0.5, 0.5, 0.2661], ["In", 0.75, 0.75, 0.2661], ["P", 0.125, 0.375, 0.2217], ["P", 0.375, 0.125, 0.2217], ["P", 0.125, 0.875, 0.2217], ["P", 0.375, 0.625, 0.2217], ["P", 0.625, 0.375, 0.2217], ["P", 0.875, 0.125, 0.2217], ["P", 0.625, 0.875, 0.2217], ["P", 0.875, 0.625, 0.2217], ["In", 0.0, 0.25, 0.1774], ["In", 0.25, 0.0, 0.1774], ["In", 0.0, 0.75, 0.1774], ["In", 0.25, 0.5, 0.1774], ["In", 0.5, 0.25, 0.1774], ["In", 0.75, 0.0, 0.1774], ["In", 0.5, 0.75, 0.1774], ["In", 0.75, 0.5, 0.1774], ["P", 0.125, 0.125, 0.133], ["P", 0.375, 0.375, 0.133], ["P", 0.125, 0.625, 0.133], ["P", 0.375, 0.875, 0.133], ["P", 0.625, 0.125, 0.133], ["P", 0.875, 0.375, 0.133], ["P", 0.625, 0.625, 0.133], ["P", 0.875, 0.875, 0.133], ["In", 0.0035, 0.9955, 0.0912], ["In", 0.2467, 0.2559, 0.085], ["In", 0.0085, 0.4953, 0.0873], ["In", 0.2492, 0.7518, 0.0874], ["In", 0.4988, 0.0043, 0.0854], ["In", 0.752, 0.2456, 0.0903], ["In", 0.488, 0.5137, 0.088], ["In", 0.7452, 0.7519, 0.0868], ["P", 0.1296, 0.3839, 0.0346], ["P", 0.3652, 0.1267, 0.0379], ["P", 0.1201, 0.8774, 0.0436], ["P", 0.3613, 0.6306, 0.0385], ["P", 0.6189, 0.3758, 0.0521], ["P", 0.887, 0.1228, 0.0479], ["P", 0.6273, 0.8812, 0.0371], ["P", 0.8807, 0.6236, 0.0448], ["In", 0.006, 0.2373, 0.9975], ["In", 0.2135, 0.0143, 0.994], ["In", 0.0101, 0.7403, 0.9994], ["In", 0.242, 0.5137, 0.9788], ["In", 0.4812, 0.2797, 0.0034], ["In", 0.7936, 0.9867, 0.0006], ["In", 0.4587, 0.789, 0.9985], ["In", 0.7771, 0.462, 0.0123], ["Al", 0.8193, 0.8826, 0.5192], ["O", 0.2499, 0.1638, 0.8009], ["Dy", 0.3945, 0.6034, 0.6582], ["Dy", 0.4808, 0.0299, 0.6763], ["O", 0.2514, 0.5069, 0.9127], ["Al", 0.7395, 0.251, 0.9504], ["Dy", 0.2532, 0.3942, 0.534], ["O", 0.7318, 0.556, 0.6896], ["Dy", 0.2448, 0.9409, 0.5041], ["Al", 0.5945, 0.831, 0.6361], ["O", 0.9575, 0.4617, 0.916], ["Al", 0.6535, 0.2285, 0.6825], ["Al", 0.5347, 0.0388, 0.7664], ["O", 0.1914, 0.7572, 0.4931], ["Al", 0.3257, 0.7205, 0.8379], ["O", 0.1034, 0.9004, 0.9267], ["O", 0.7906, 0.2544, 0.8283], ["O", 0.0879, 0.9964, 0.823], ["O", 0.6344, 0.9238, 0.7597], ["O", 0.025, 0.5049, 0.6432], ["Dy", 0.1299, 0.4434, 0.6967], ["O", 0.0403, 0.221, 0.8501], ["O", 0.0481, 0.5471, 0.7467], ["O", 0.9176, 0.9485, 0.6905], ["Dy", 0.2408, 0.2061, 0.618], ["O", 0.0344, 0.1226, 0.6432], ["Al", 0.6246, 0.4557, 0.6965], ["O", 0.5548, 0.02, 0.5321], ["Dy", 0.9194, 0.3538, 0.8596], ["Al", 0.752, 0.1187, 0.8121], ["O", 0.6343, 0.2079, 0.5538], ["O", 0.0745, 0.6496, 0.5646], ["O", 0.1127, 0.8944, 0.6209], ["O", 0.616, 0.1556, 0.79], ["Dy", 0.6539, 0.0423, 0.5917], ["O", 0.4982, 0.6978, 0.9444], ["O", 0.3436, 0.0875, 0.4815], ["O", 0.4002, 0.8629, 0.4672], ["O", 0.1579, 0.3513, 0.5898], ["O", 0.6313, 0.3292, 0.7249], ["Dy", 0.4592, 0.534, 0.7786], ["Al", 0.5395, 0.7909, 0.9056], ["Dy", 0.7245, 0.9932, 0.9004], ["Al", 0.1775, 0.6412, 0.5254], ["O", 0.3999, 0.038, 0.74], ["O", 0.3502, 0.8741, 0.5487], ["Dy", 0.8317, 0.2768, 0.5569], ["O", 0.2769, 0.0034, 0.8783], ["Dy", 0.0509, 0.1508, 0.7874], ["Dy", 0.6118, 0.312, 0.8623], ["O", 0.8688, 0.0654, 0.7791], ["Al", 0.8105, 0.4785, 0.9193], ["Dy", 0.0789, 0.5941, 0.8963], ["Dy", 0.9955, 0.0157, 0.5859], ["O", 0.2179, 0.597, 0.6839], ["Al", 0.3492, 0.2635, 0.8169], ["O", 0.9091, 0.3213, 0.6277], ["O", 0.5983, 0.1149, 0.7161], ["O", 0.2418, 0.2997, 0.6754], ["O", 0.3319, 0.8905, 0.9728], ["Dy", 0.5363, 0.5023, 0.9472], ["O", 0.3761, 0.2633, 0.5721], ["O", 0.5499, 0.9354, 0.9172], ["O", 0.519, 0.4687, 0.5297], ["O", 0.2947, 0.7363, 0.6273], ["O", 0.1219, 0.3053, 0.7515], ["O", 0.7694, 0.3348, 0.9064], ["Dy", 0.6481, 0.7184, 0.716], ["Al", 0.8942, 0.1808, 0.6453], ["Al", 0.962, 0.8621, 0.92], ["O", 0.2939, 0.0528, 0.6564], ["Dy", 0.2759, 0.1943, 0.7301], ["Dy", 0.6859, 0.5867, 0.5326], ["O", 0.0098, 0.5066, 0.8325], ["O", 0.0779, 0.788, 0.6966], ["O", 0.5962, 0.1339, 0.4658], ["O", 0.7222, 0.527, 0.9577], ["O", 0.9465, 0.4388, 0.5647], ["Al", 0.4435, 0.5686, 0.5608], ["O", 0.6432, 0.904, 0.6796], ["O", 0.207, 0.7189, 0.87], ["O", 0.6527, 0.37, 0.6531], ["O", 0.1741, 0.2579, 0.5001], ["Dy", 0.9109, 0.6355, 0.7798], ["O", 0.5996, 0.3001, 0.9577], ["O", 0.2734, 0.54, 0.7632], ["Al", 0.3512, 0.4765, 0.8733], ["O", 0.1312, 0.5191, 0.4984], ["O", 0.7065, 0.7838, 0.5121], ["Dy", 0.2996, 0.9072, 0.6076], ["O", 0.2854, 0.3854, 0.837], ["O", 0.9284, 0.731, 0.896], ["Dy", 0.9224, 0.9043, 0.8182], ["Al", 0.6809, 0.1162, 0.5103], ["Dy", 0.7637, 0.0097, 0.7195], ["O", 0.4444, 0.4979, 0.6077], ["O", 0.9212, 0.9675, 0.8853], ["O", 0.7061, 0.8458, 0.602], ["O", 0.079, 0.032, 0.4915], ["O", 0.7744, 0.0189, 0.531], ["O", 0.4713, 0.9796, 0.8126], ["Dy", 0.8101, 0.4939, 0.6314], ["O", 0.1161, 0.6461, 0.9618], ["Dy", 0.4626, 0.0526, 0.8726], ["O", 0.6753, 0.7765, 0.8841], ["Al", 0.8375, 0.775, 0.5988], ["Al", 0.796, 0.6932, 0.8714], ["O", 0.9881, 0.1803, 0.552], ["Dy", 0.2731, 0.9755, 0.7949], ["O", 0.3856, 0.341, 0.4805], ["Dy", 0.2702, 0.8443, 0.9125], ["O", 0.5721, 0.6858, 0.775], ["Al", 0.9471, 0.5808, 0.5494], ["O", 0.3052, 0.579, 0.5425], ["O", 0.6311, 0.6006, 0.4696], ["O", 0.8264, 0.1126, 0.6046], ["Dy", 0.6136, 0.8283, 0.8149], ["Dy", 0.4522, 0.1874, 0.5185], ["O", 0.0254, 0.7651, 0.7855], ["Al", 0.9259, 0.7997, 0.6924], ["O", 0.1068, 0.128, 0.961], ["O", 0.4001, 0.4248, 0.9814], ["O", 0.1838, 0.0667, 0.5619], ["O", 0.8939, 0.8633, 0.9679], ["O", 0.7962, 0.1754, 0.6848], ["O", 0.3832, 0.5858, 0.8379], ["O", 0.9071, 0.8578, 0.5621], ["O", 0.543, 0.7124, 0.6596], ["O", 0.4445, 0.2239, 0.853], ["O", 0.5032, 0.5305, 0.7106], ["O", 0.8324, 0.7486, 0.7293], ["Dy", 0.0984, 0.0667, 0.8857], ["O", 0.5729, 0.1651, 0.6397], ["O", 0.4961, 0.9324, 0.6185], ["Dy", 0.1013, 0.9811, 0.6815], ["O", 0.7742, 0.5485, 0.8749], ["O", 0.7806, 0.2307, 0.4952], ["O", 0.7147, 0.4319, 0.5777], ["O", 0.8747, 0.8663, 0.4703], ["O", 0.7385, 0.979, 0.8338], ["O", 0.4334, 0.797, 0.867], ["O", 0.6345, 0.1348, 0.881], ["O", 0.9077, 0.7429, 0.6437], ["O", 0.5749, 0.4, 0.8035], ["O", 0.8834, 0.5767, 0.5017], ["Al", 0.0275, 0.398, 0.6058], ["Al", 0.1053, 0.148, 0.5238], ["Dy", 0.1494, 0.4423, 0.7949], ["O", 0.8062, 0.7451, 0.8215], ["Dy", 0.5136, 0.8384, 0.523], ["Dy", 0.5557, 0.345, 0.5954], ["O", 0.8291, 0.6341, 0.5798], ["O", 0.29, 0.7858, 0.7916], ["O", 0.5355, 0.6826, 0.5578], ["O", 0.4886, 0.4424, 0.8909], ["Al", 0.5655, 0.2875, 0.7697], ["O", 0.4132, 0.2844, 0.7673], ["Dy", 0.1127, 0.6966, 0.6356], ["O", 0.1555, 0.0491, 0.7408], ["O", 0.767, 0.1028, 0.9533], ["O", 0.8441, 0.3155, 0.9834], ["Dy", 0.1706, 0.694, 0.7468]]}, "definitions": "The barrier for holes is the channel's valence edge less the insulator's, and that for electrons is the insulator's conduction edge less the channel's. By our own rule, the glass's valence edge passes over one filled level for every 20 anions, which in oxides usually puts it 0.2 to 0.7 eV under the highest, and with nitrogen can put it further. Its conduction edge passes over up to as many empty levels that are spread over fewer than ten atoms.", "run_times": ["r²SCAN and HSE06 on the channel's crystal in our DFT code (8 atoms): 28 s on 16 vCPUs (AMD EPYC).", "melt, quench and vibrations of the glass with PET-MAD, 6 runs (105 atoms): 849 to 992 s each on 4 vCPUs (Intel Xeon).", "r²SCAN relaxation of the glass in our DFT code, 6 runs (105 atoms): 105 to 225 s each on 16 vCPUs (AMD EPYC).", "levels of the glass in our DFT code, once with HSE06 and twice with dielectric-dependent PBE0, 6 runs (105 atoms): 198 to 584 s each on 16 vCPUs (AMD EPYC, Intel Xeon).", "melt and quench of the insulator on the channel with PET-MAD, 10 runs (250 atoms): 512 to 3,224 s each on 16 vCPUs (AMD EPYC, Intel Xeon).", "r²SCAN relaxation of the stack in our DFT code, 10 runs (250 atoms): 255 to 796 s each on 16 vCPUs (AMD EPYC, Intel Xeon)."]}